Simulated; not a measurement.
{"formula": "Ca2MgCu4Ga3", "space_group": "P-4m2", "property": "relaxed structure and formation energy", "method": {"name": "r²SCAN", "program": "dft", "known_error": "On alloys and other crystals with few anions or none in our tests, it missed measured formation enthalpies by 0.05 eV per atom and volumes by 1.5% on average. Its competing phases and elements may have used any of our builds. Put on one zero, their energies agreed within 0.13 meV per atom in nine of ten, but about one magnetic run in fifty ended in another state."}, "notes": ["The hull is built from a list of measured and predicted phases of these elements, in the same method. Most of those were relaxed by a learned potential and then loosely by DFT, which in a few left the potential's cell as it was.", "In our tests the cohesive energies of 22 transition metals missed by 0.4 eV per atom on average, and a compound carries its elements' errors in proportion.", "The states at the Fermi level are averaged over about 0.1 eV.", "A label such as Cu1 counts that element's sites, in the structure's order.", "The formation energy is relative to fcc Ca, hcp Mg, fcc Cu and α-Ga.", "Our list of phases has no other structure of this formula, so none was compared."], "values": {"formation_energy_eV_per_atom": -0.281, "energy_above_hull_meV_per_atom": 62, "cohesive_energy_eV_per_atom": 3.28, "band_gap_eV": 0.0, "states_at_fermi_level_per_eV_per_atom": 0.45, "unenhanced_sommerfeld_coefficient_mJ_per_K2_per_mol_of_atoms": 1.07, "density_g_per_cm3": 5.22, "volume_Å3_per_atom": 18.08, "magnetic_order": "none", "dimensions_of_bonding": 3, "is_polar": false, "nearest_neighbours_Å": {"Cu–Ga": 2.41, "Mg–Cu": 2.58, "Ca–Ga": 3.18}, "neighbours": {"Ca": "6 Ga (4 at 3.18 and 2 at 3.44 Å), 8 Cu (4 at 3.20 and 4 at 3.21 Å) and 2 Mg at 3.44 Å", "Mg": "4 Cu at 2.58 Å, 4 Ga at 2.96 Å and 4 Ca at 3.44 Å [distorted cuboctahedron]", "Cu1 and Cu2": "4 Ga at 2.44 Å, 4 Cu at 2.96 Å and 4 Ca at 3.21 Å [distorted cuboctahedron]", "Cu3": "3 Ga (1 at 2.41 and 2 at 2.58 Å), 2 Mg at 2.58 Å and 4 Ca at 3.20 Å", "Ga1": "4 Cu at 2.58 Å, 4 Mg at 2.96 Å and 4 Ca at 3.44 Å [distorted cuboctahedron]", "Ga2": "5 Cu (1 at 2.41 and 4 at 2.44 Å) and 4 Ca at 3.18 Å"}, "shortest_distances_of_other_pairs_Å": {"Ga–Ga": 3.88}, "lowest_mixture_of_other_formulas": [{"formula": "Ca2CuGa3", "space_group": "Cm", "share_of_atoms": 0.5, "formation_energy_eV_per_atom": -0.496, "structure_is_from": "Alexandria"}, {"formula": "Mg2Cu3Ga", "space_group": "P6_3/mmc", "share_of_atoms": 0.3, "formation_energy_eV_per_atom": -0.238, "structure_is_from": "Alexandria"}, {"formula": "CaCu5", "space_group": "P6/mmm", "share_of_atoms": 0.2, "formation_energy_eV_per_atom": -0.115, "structure_is_from": "the Materials Project"}], "energy_above_that_mixture_meV_per_atom": 62}, "structure": {"cell": {"a": 4.18, "c": 10.348}, "sites": [["Ca", "2g", 0, 0.5, 0.2646], ["Mg", "1a", 0, 0, 0], ["Cu", "1c", 0.5, 0.5, 0.5], ["Cu", "1d", 0, 0, 0.5], ["Cu", "2g", 0, 0.5, 0.8544], ["Ga", "1b", 0.5, 0.5, 0], ["Ga", "2g", 0, 0.5, 0.6213]], "relaxed_in": "r²SCAN", "before_relaxation": {"source": "a calculated one from the Alexandria database", "space_group": "P-4m2", "cell": {"a": 4.086, "c": 11.108}, "sites": [["Ca", "2g", 0, 0.5, 0.26], ["Mg", "1a", 0, 0, 0], ["Cu", "1c", 0.5, 0.5, 0.5], ["Cu", "1d", 0, 0, 0.5], ["Cu", "2g", 0, 0.5, 0.8512], ["Ga", "1b", 0.5, 0.5, 0], ["Ga", "2g", 0, 0.5, 0.6298]]}}, "notes_on_the_results": {"notes": ["DFT reaches this structure both by itself and after a learned potential has taken the relaxation's first steps. No distortion of lower symmetry was looked for, except any that an order of spins or orbitals brings, so the crystal may be unstable against one.", "No lower state came from starting with parallel spins."]}, "run_times": {"relaxation_and_ground_state": ["The learned potential PET-MAD, first guess at the structure, which DFT may not use (10 atoms): 11 s on 4 vCPUs (Intel Xeon).", "r²SCAN single point, 6 runs (10 atoms): from 10 s (196 k-points, light settings) to 30 s (50 k-points, spin-polarised) on 4 vCPUs, summing to 1.9 min.", "r²SCAN relaxation, 3 runs (10 atoms): from 13 s (100 k-points, 5 steps) to 25 s (200 k-points, 5 steps) on 4 vCPUs, summing to 57 s.", "r²SCAN relaxation (10 atoms, 486 k-points, 5 steps): 17 s on 16 vCPUs (AMD EPYC).", "r²SCAN single point with band energies (10 atoms, 256 k-points, bands at 126 k-points): 10 s on 16 vCPUs (AMD EPYC).", "Together these used 19 vCPU-minutes."]}}